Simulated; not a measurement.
{"formula": "K2NaSnCl5", "space_group": "Cmc2_1", "property": "electric field gradients and quadrupole couplings", "method": {"name": "r²SCAN+rVV10", "program": "dft", "known_error": "In our tests on 74 crystals, 83 quadrupole couplings of various elements lay typically 10% from the measured ones, and within 25% four times in five, though small ones can be far off."}, "notes": ["The gradients are for atoms at rest. Vzz is the tensor's principal value of largest size. A coupling is the size of eQVzz/h, for the isotope's tabulated quadrupole moment Q (Stone, IAEA, INDC(NDS)-0833, 2021). A site's number counts its element's sites in the structure's order.", "Spin–orbit coupling is left out, which can move the gradients at and beside Sn. In our tests it moved some heavy elements' by next to nothing, and Bi's in Bi₂Se₃ by over half.", "The remaining notes are on the crystal's structure and ground state.", "The gap of a halide in r²SCAN+rVV10 is typically 25 to 35% too narrow, by our tests."], "caution": "The crystal's structure or ground state is in some doubt; see the notes after the results.", "structure": {"cell": {"a": 4.319, "b": 18.232, "c": 12.926}, "sites": [["K", "4a", 0, 0.1111, 0], ["K", "4a", 0, 0.1461, 0.3725], ["Na", "4a", 0, 0.2222, 0.6466], ["Sn", "4a", 0, 0.4626, 0.2193], ["Cl", "4a", 0, 0.0755, 0.6025], ["Cl", "4a", 0, 0.276, 1.0091], ["Cl", "4a", 0, 0.3284, 0.2933], ["Cl", "4a", 0, 0.3672, 0.6847], ["Cl", "4a", 0, 0.5037, 0.4192]], "relaxed_in": "r²SCAN+rVV10", "starting_structure": "a calculated one from the Alexandria database"}, "values": {"sites": {"K1": {"Vzz_1e21_V_per_m2": -1.67, "asymmetry": 0.56, "isotope": "39K", "quadrupole_coupling_size_MHz": 2.44, "highest_NQR_line_MHz": 1.28}, "K2": {"Vzz_1e21_V_per_m2": 1.2, "asymmetry": 0.17, "isotope": "39K", "quadrupole_coupling_size_MHz": 1.75, "highest_NQR_line_MHz": 0.877}, "Na": {"Vzz_1e21_V_per_m2": 0.55, "asymmetry": 0.79, "isotope": "23Na", "quadrupole_coupling_size_MHz": 1.38, "highest_NQR_line_MHz": 0.758}, "Sn": {"Vzz_1e21_V_per_m2": 6.79, "asymmetry": 0.43}, "Cl1": {"Vzz_1e21_V_per_m2": -5.85, "asymmetry": 0.32, "Vzz_axis": "at 89° to its shortest bond (to Sn)", "isotope": "35Cl", "quadrupole_coupling_size_MHz": 11.6, "highest_NQR_line_MHz": 5.88}, "Cl2": {"Vzz_1e21_V_per_m2": -2.09, "asymmetry": 0.51, "Vzz_axis": "at 73° to its shortest bond (to Na)", "isotope": "35Cl", "quadrupole_coupling_size_MHz": 4.13, "highest_NQR_line_MHz": 2.15}, "Cl3": {"Vzz_1e21_V_per_m2": 8.5, "asymmetry": 0.26, "Vzz_axis": "towards a neighbouring Sn", "isotope": "35Cl", "quadrupole_coupling_size_MHz": 16.8, "highest_NQR_line_MHz": 8.49}, "Cl4": {"Vzz_1e21_V_per_m2": 1.9, "asymmetry": 0.2, "Vzz_axis": "along b", "isotope": "35Cl", "quadrupole_coupling_size_MHz": 3.75, "highest_NQR_line_MHz": 1.89}, "Cl5": {"Vzz_1e21_V_per_m2": 4.62, "asymmetry": 0.62, "Vzz_axis": "towards a neighbouring Sn", "isotope": "35Cl", "quadrupole_coupling_size_MHz": 9.13, "highest_NQR_line_MHz": 4.85}}}, "ground_state": {"method": "r²SCAN+rVV10", "program": "dft", "energy_above_hull_meV_per_atom": 75, "magnetic_order": "none"}, "notes_on_the_results": {"notes": ["By Löwdin's projections, Cl1's p orbital along the axis of Vzz holds 1.92 electrons, and the two across it 1.77 each on average; Cl3's p orbital along the axis of Vzz holds 1.73 electrons, and the two across it 1.93 each on average; Cl5's p orbital along the axis of Vzz holds 1.77 electrons, and the two across it 1.92 each on average. These counts move charge from anions to cations, so they compare only between sites with like neighbours, and to about 0.03 electron. In our tests an imbalance of under 0.2 electron followed the gradient poorly.", "The remaining notes are on the crystal's structure and ground state.", "The crystal's relaxation moved far from the starting structure."]}, "run_times": {"this_property": ["r²SCAN+rVV10 single point with electric field gradients (18 atoms, 80 k-points): 17 s on 16 vCPUs (Intel Xeon).", "r²SCAN+rVV10 single point (18 atoms, 80 k-points): 22 s on 16 vCPUs (Intel Xeon).", "Together these used 10 vCPU-minutes."]}}